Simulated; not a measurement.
{"formula": "Ti6InBi", "space_group": "Amm2", "property": "magnetic moments under pressure", "method": {"name": "r²SCAN, from cells of slightly less and more volume with the shape and atoms relaxed, at 0 K", "program": "dft", "known_error": "In our tests of r²SCAN on three strongly magnetic metals, the net moment's fall with pressure was within 12% of the measured one in two of them, but three times too small in YFe₂, and in 29 crystals whose d ln m/d ln V was 1 or more, another meta-GGA found no magnetic order in half, and typically differed by a factor of two in the rest."}, "notes": ["The values leave out spin–orbit coupling.", "The remaining notes are on the crystal's structure and ground state.", "r²SCAN can give a metal moments that are too large, or that the real one lacks, and can choose the wrong order."], "caution": "Some of these results are doubtful; see the notes after them.", "structure": {"cell": {"a": 4.773, "b": 6.231, "c": 9.963}, "sites": [["Ti", "2a", 0, 0, 0], ["Ti", "2b", 0.5, 0, 0.2654], ["Ti", "4d", 0, 0.2572, 0.2222], ["Ti", "4e", 0.5, 0.2624, 0.0423], ["In", "2a", 0, 0, 0.4633], ["Bi", "2b", 0.5, 0, 0.8012]], "relaxed_in": "r²SCAN", "starting_structure": "a calculated one from the Alexandria database"}, "values": {"log_moment_slope_with_log_volume": 2.71, "hydrostatic_bulk_modulus_GPa": 99.0}, "ground_state": {"method": "r²SCAN", "program": "dft", "energy_above_hull_meV_per_atom": 9, "magnetic_order": "antiferromagnetic"}, "notes_on_the_results": {"notes": ["With 2% less and more volume (steps of 0.02 in ln V), and the shape and atoms relaxed, in the same magnetic order, the pressure changes by +1.95 and −2.01 GPa, which is a bulk modulus of 99.0 GPa. Each 1% of volume changes a by 0.29%, b by 0.44% and c by 0.27%.", "The integral of the spin density's size, which is 0.51 μB per atom, changes by −6.10% when squeezed and by +4.73% when stretched, so d ln m/d ln V is 2.71.", "Its elastic constants didn't settle whether the structure is mechanically stable, and these results are for it with its symmetry kept.", "The remaining notes are on the crystal's structure and ground state.", "The crystal's relaxation moved far from the starting structure.", "The crystal lies 9 meV per atom above another structure of this formula, one from OQMD in space group Pm-3."]}, "run_times": {"this_property": ["r²SCAN relaxation in a fixed cell, 8 runs (16 atoms, 320 k-points, spin-polarised): from 60 s (3 steps) to 5.0 min (8 steps) on 16 vCPUs, summing to 22 min."]}}